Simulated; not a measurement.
{"formula": "Tl2UOF5", "space_group": "I4mm", "property": "refractive index and optical absorption", "method": {"name": "r²SCAN+rVV10 by independent particles, moved to HSE06's gap, without excitons, local fields, phonons or spin–orbit coupling", "program": "dft", "known_error": "We have no test on magnets, and in our tests on 54 other crystals with direct gaps over 1.2 eV, it missed the refractive index measured below the gap by 3% on average."}, "notes": ["In a magnet one shift for all transitions is crude, and those within an ion's own shell, which colour many such crystals, are missing. With Tl and uranium, spin–orbit coupling could lower the edge by anything from almost nothing to about 1.2 eV, and no value from this spectrum is corrected for that. If p, d or f levels of Tl and uranium form a band edge, spin–orbit coupling mixes them, which can brighten a weak or forbidden transition, though not one that parity forbids. r²SCAN+rVV10 misplaces the f levels of uranium, so the transitions from or to them are unreliable.", "Spin–orbit coupling, which is left out, splits a partly filled f shell, and may change the gap and this spectrum markedly.", "The onsets share the error of HSE06's gap. We have no test on such magnets, and in our tests on four magnetic dioxides of actinides HSE06 missed the measured gap by 0.3 eV on average.", "The remaining notes are on the crystal's structure and ground state.", "A partly filled 5f shell has several states in r²SCAN, and a calculation can end in one that is up to 0.1 eV per atom above the lowest, with another gap and another ranking of the magnetic orders.", "The ground state's moments on uranium are the spins alone, without the orbital moments that spin–orbit coupling brings. The real moments on uranium, and their order, may be quite different, or they may vanish.", "r²SCAN puts the filled 5f levels of uranium too high and the empty ones too low, so the real gap may be much wider than r²SCAN's, as it was by 1.5 to 2 eV in our tests of three dioxides.", "With spin–orbit coupling a gap in r²SCAN+rVV10 is usually too narrow, so it needn't be nearer the real one than the gap without.", "r²SCAN+rVV10 can choose the wrong magnetic order, or give one to a crystal that really has none."], "caution": "The crystal's structure or ground state is in some doubt; see the notes after the results.", "values": {"refractive_index_at_long_wavelengths": 1.76, "electronic_permittivity": 3.09, "refractive_index_at_589_nm": 1.78, "refractive_index_at_589_nm_by_polarisation": {"across c": 1.76, "along c": 1.83}, "birefringence_at_long_wavelengths": 0.062, "birefringence_at_589_nm": 0.065, "abbe_number": 43, "onset_of_direct_absorption_at_1_per_μm_eV": 4.3, "onset_above_band_gap_eV": 0.43, "onset_of_direct_absorption_at_10_per_μm_eV": 6.44, "direct_absorption_at_589_nm_per_μm": 0, "efficiency_of_an_ideal_solar_cell_0.5_μm_thick_by_direct_absorption_percent": 0.0}, "structure": {"cell": {"a": 6.154, "c": 8.822}, "sites": [["Tl", "4b", 0, 0.5, 0], ["U", "2a", 0, 0, 0.2528], ["O", "2a", 0, 0, 0.4656], ["F", "2a", 0, 0, 0.0128], ["F", "8c", 0.2471, 0.2471, 0.2411]], "relaxed_in": "r²SCAN+rVV10", "starting_structure": "a calculated one from the Alexandria database"}, "ground_state": {"method": "r²SCAN+rVV10", "program": "dft", "energy_above_hull_meV_per_atom": 103, "magnetic_order": "antiferromagnetic", "kind_of_order_is_decided_in_this_method": false}, "notes_on_the_results": {"notes": ["Every transition is moved up by 1.93 eV, which makes the least direct gap 3.89 eV, as in HSE06. That is also its band gap, to within 0.02 eV.", "The transition across r²SCAN+rVV10's least direct gap is forbidden or nearly so: its Kane energy 2|p|²/m is under 0.01 eV. No transition at that point up to 3.0 eV higher has a mean Kane energy of 1 eV.", "Direct absorption that is under 1 per μm, but can still matter in a thick piece, begins at the least direct gap of 3.89 eV.", "The polarisations' onsets lie close together: their spread, from where one reaches 1 per μm to where all do, is 0.06 eV.", "Up to 11 eV, the mean ε₂, smoothed by 0.1 eV, has peaks of 0.11 at 4.4 eV, 4.2 at 9.1 eV, 5.2 at 10.0 eV and 4.3 at 10.7 eV.", "The remaining notes are on the crystal's structure and ground state.", "The crystal's strongest bonds, judged by their lengths, formed layers before its relaxation, and now form a three-dimensional network.", "The magnetic order is undecided, since the lowest states are too close to rank with confidence.", "The gap depends on the order: in r²SCAN+rVV10 and on the same k-points, another state, with a net moment of 1.0 μB per formula unit, has a gap that is 0.07 eV narrower."]}, "run_times": {"this_property": ["HSE06 single point, 2 runs (18 atoms, 32 k-points, spin-polarised): 1.9 to 2.2 min each on 16 vCPUs (Intel Xeon).", "PBEsol+U single point, 2 runs (18 atoms, 8 k-points, spin-polarised): 15 to 17 s each on 4 vCPUs (Intel Xeon).", "PBEsol+U search for the lowest filling of the orbitals (18 atoms, 8 k-points, spin-polarised, light settings): 14 s on 4 vCPUs (Intel Xeon).", "r²SCAN+rVV10 single point with independent-particle optics, 2 runs (18 atoms, 108 k-points, spin-polarised): 38 s (1 k-point for the optics, 53 empty bands) and 5.7 min (90 empty bands, k·p interpolation between the k-points) on 16 vCPUs (Intel Xeon).", "Together these used 2.8 vCPU-hours."]}}